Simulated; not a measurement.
{"formula": "CuCoP2O7", "space_group": "P1", "property": "phonon spectrum", "method": {"name": "harmonic phonons by finite displacements in r²SCAN+U", "program": "Our DFT code for the forces and phonopy 4.13 for the dynamical matrices, with our own scripts for the force constants, their interpolation and the sums", "known_error": "In our tests of r²SCAN, 11 of 136 crystals with a measured structure had an imaginary mode, and in 7 crystals whose lowest mode was at 20i to 73i cm⁻¹, VASP's lay within 9 cm⁻¹ of it. Those tests had phonopy's usual interpolation, and not this one, which hasn't been tested against measurement. It's least sure for the softest sound waves, which it can make too stiff or too soft, above all in layers, chains or molecules."}, "notes": ["The force constants are from frozen waves at 8 distinct wavevectors, on a superlattice that is at least 9 Å across.", "The LO–TO splitting is from Born charges and ε∞ found by perturbation theory in our DFT code with PBEsol+U, on the crystal as relaxed in PBEsol+U, with a U of 3.32 eV on Co and 7 eV on Cu, so the longitudinal modes and the highest frequency are less sure than the rest.", "The optical frequencies at Γ are without the shift of the longitudinal modes.", "The zone's boundary is listed only where a wave doubles the cell.", "A negative frequency is an imaginary one.", "Wavevectors q are in the reciprocal axes of the conventional cell.", "The remaining notes are on the crystal's structure and ground state.", "r²SCAN binds monovalent Cu in oxides too weakly against divalent Cu and the metal, by about 0.1 eV for each Cu atom in our test against measurement. So it makes Cu₂O unstable against CuO and Cu, though the real one is stable.", "r²SCAN+U can choose the wrong magnetic order, or give one to a crystal that really has none."], "caution": "Some of these results are doubtful; see the notes after them.", "structure": {"cell": {"a": 4.553, "b": 5.234, "c": 5.409, "alpha": 101.3, "beta": 100.85, "gamma": 101.11}, "sites": [["Cu", "1a", 0, 0, 0], ["Co", "1a", 0.9899, 0.6452, 0.4061], ["P", "1a", 0.4231, 0.512, 0.8951], ["P", "1a", 0.6039, 0.0998, 0.4764], ["O", "1a", 0.2427, 0.3544, 0.0471], ["O", "1a", 0.2398, 0.671, 0.7518], ["O", "1a", 0.2906, 0.9322, 0.3091], ["O", "1a", 0.5322, 0.3079, 0.6959], ["O", "1a", 0.7277, 0.6954, 0.068], ["O", "1a", 0.7883, 0.2534, 0.325], ["O", "1a", 0.7876, 0.9318, 0.6182]], "relaxed_in": "r²SCAN+U (U = 2.3 eV on Co)", "starting_structure": "a calculated one from the Alexandria database"}, "values": {"has_imaginary_modes": true, "most_imaginary_frequency_cm-1": -51, "most_imaginary_at": "q = (1/2, 1/2, 0)", "highest_frequency_cm-1": 1211, "optical_frequencies_at_gamma_cm-1": [58, 86, 130, 148, 156, 189, 196, 213, 270, 320, 350, 365, 372, 388, 405, 412, 466, 505, 519, 527, 565, 590, 714, 930, 1011, 1048, 1071, 1103, 1108, 1140], "highest_longitudinal_frequency_at_gamma_cm-1": 1211, "frequencies_at_zone_boundary_cm-1": {"q = (1/2, 1/2, 0)": [-51, 85, 104, 113, 130, 142, 164, 182, 200, 210, 232, 253, 298, 323, 332, 377, 390, 398, 408, 441, 510, 543, 565, 571, 596, 711, 939, 1010, 1059, 1087, 1119, 1124, 1172], "q = (1/2, 1/2, 1/2)": [-32, 75, 105, 110, 111, 122, 126, 167, 181, 188, 213, 273, 322, 342, 358, 380, 391, 401, 411, 431, 505, 524, 547, 567, 590, 725, 959, 1007, 1045, 1086, 1114, 1123, 1164], "q = (1/2, 0, 1/2)": [-29, 88, 97, 118, 125, 136, 167, 189, 197, 221, 246, 271, 294, 318, 333, 367, 389, 395, 404, 436, 508, 540, 548, 585, 606, 712, 937, 1015, 1053, 1086, 1124, 1129, 1172], "q = (0, 0, 1/2)": [-29, 70, 94, 111, 129, 142, 164, 168, 189, 216, 229, 244, 285, 338, 351, 374, 391, 404, 425, 456, 508, 514, 559, 593, 605, 708, 948, 1024, 1056, 1077, 1108, 1126, 1189], "q = (0, 1/2, 0)": [18, 78, 97, 113, 118, 137, 161, 180, 199, 230, 241, 254, 289, 323, 344, 372, 391, 393, 419, 453, 507, 514, 566, 587, 609, 706, 963, 1024, 1028, 1086, 1115, 1124, 1196], "q = (1/2, 0, 0)": [22, 82, 117, 120, 133, 141, 160, 190, 206, 234, 254, 263, 284, 293, 344, 360, 380, 386, 418, 459, 511, 524, 545, 570, 601, 720, 953, 1008, 1028, 1101, 1109, 1132, 1199], "q = (0, 1/2, 1/2)": [51, 84, 108, 116, 138, 142, 163, 180, 207, 225, 254, 256, 275, 301, 357, 365, 374, 404, 417, 453, 502, 516, 535, 565, 618, 727, 943, 1009, 1047, 1088, 1114, 1116, 1192]}, "dispersion_cm-1": {"(ζ, 0, 0)": {"ζ = 0": [0, 0, 0, 62, 99, 132, 155, 157, 189, 196, 214, 291, 337, 354, 370, 374, 390, 406, 414, 466, 512, 520, 528, 565, 590, 715, 930, 1032, 1049, 1102, 1105, 1137, 1190], "ζ = 1/4*": [41, 62, 83, 111, 121, 143, 154, 160, 185, 209, 238, 268, 316, 334, 357, 372, 378, 401, 409, 465, 516, 524, 533, 567, 595, 717, 940, 1024, 1036, 1101, 1108, 1135, 1194], "ζ = 1/2": [22, 82, 117, 120, 133, 141, 160, 190, 206, 234, 254, 263, 284, 293, 344, 360, 380, 386, 418, 459, 511, 524, 545, 570, 601, 720, 953, 1008, 1028, 1101, 1109, 1132, 1199]}, "(0, ζ, 0)": {"ζ = 0": [0, 0, 0, 58, 87, 130, 156, 159, 195, 197, 215, 271, 321, 353, 369, 372, 391, 406, 414, 468, 505, 526, 564, 565, 602, 715, 958, 1012, 1049, 1079, 1107, 1130, 1198], "ζ = 1/4*": [34, 61, 70, 95, 117, 129, 153, 164, 195, 205, 225, 265, 309, 340, 360, 372, 389, 403, 414, 461, 506, 519, 564, 577, 607, 710, 961, 1016, 1041, 1083, 1110, 1128, 1197], "ζ = 1/2": [18, 78, 97, 113, 118, 137, 161, 180, 199, 230, 241, 254, 289, 323, 344, 372, 391, 393, 419, 453, 507, 514, 566, 587, 609, 706, 963, 1024, 1028, 1086, 1115, 1124, 1196]}, "(0, 0, ζ)": {"ζ = 0": [0, 0, 0, 67, 86, 130, 156, 158, 190, 199, 216, 282, 322, 351, 366, 372, 388, 406, 417, 466, 505, 526, 546, 580, 607, 715, 940, 1038, 1053, 1072, 1103, 1127, 1187], "ζ = 1/4*": [29, 61, 67, 97, 114, 126, 152, 161, 189, 201, 230, 259, 308, 349, 359, 371, 391, 404, 420, 462, 506, 520, 554, 585, 607, 711, 944, 1031, 1055, 1075, 1105, 1126, 1188], "ζ = 1/2": [-29, 70, 94, 111, 129, 142, 164, 168, 189, 216, 229, 244, 285, 338, 351, 374, 391, 404, 425, 456, 508, 514, 559, 593, 605, 708, 948, 1024, 1056, 1077, 1108, 1126, 1189]}}, "density_of_states": {"bin_width_cm-1": 100, "percent_of_modes": [8, 19, 11, 15, 7, 13, 2, 3, 0, 3, 9, 9, 0], "percent_imaginary": 0.7}, "mean_frequency_cm-1": null, "zero_point_energy_meV_per_atom": null, "vibrational_entropy_J_per_K_mol_atoms": null, "isochoric_heat_capacity_J_per_K_mol_atoms": null}, "ground_state": {"method": "r²SCAN+U", "program": "our DFT code", "energy_above_hull_meV_per_atom": 25, "magnetic_order": "antiferromagnetic"}, "notes_on_the_results": {"notes": ["For the interpolation, each force constant, apart from the dipoles' part, which is summed by Ewald's method, is shared among its pair's periodic images, with weights that fall as the seventh power of their distance, and the shares are then adjusted to meet Born and Huang's conditions of rotational invariance and zero stress. That leaves the modes at the superlattice's own wavevectors as they were calculated.", "There are imaginary modes at 4 of the 8 wavevectors that were calculated. The lowest calculated mode is 51i cm⁻¹ at q = (1/2, 1/2, 0). It has 62% of its kinetic energy on O, 16% on Co and 14% on Cu. O moves furthest. So the crystal would distort at 0 K, unless zero-point motion prevents it. Heat can make such a structure stable, which harmonic phonons can't show.", "The sums over the modes don't count as values, since they need every mode to be real. With every imaginary mode, which is 0.7% of all, taken as a real one of the same size, the sums over the zone give a mean frequency of 479 cm⁻¹, a zero-point energy of 89.1 meV per atom, and at 298 K an entropy of 18.0 and a heat capacity of 16.5 J/(K·mol of atoms). The lowest gap in the spectrum runs from 471 to 497 cm⁻¹.", "The forces are those of its calculated antiferromagnetic order at 0 K.", "The dispersion's lines are in the reciprocal axes of the conventional cell, and run from Γ up to the wave that doubles the primitive cell. A point with * is interpolated, which is least sure for the lowest branches, and can make a real mode imaginary, or an imaginary one real. At ζ = 0 the longitudinal modes have their shift for that direction. On a superlattice under 10 Å across, a low mode with * can be off by half or more, as one was in our test of HfVGe.", "The remaining notes are on the crystal's structure and ground state.", "The crystal lies 25 meV per atom above another structure of this formula, one built by analogy with a form of ZnCoP₂O₇, in space group P2_1/c.", "The crystal has moments on Cu, which has no U, and in our tests on such compounds the gap in r²SCAN+U was typically a third of HSE06's."]}, "run_times": {"this_property": ["Our DFT code, r²SCAN+U single point, 298 runs (spin-polarised): from 22 s (22 atoms, 144 k-points) to 2.6 min (44 atoms, 72 k-points) on 16 vCPUs, summing to 5.8 h.", "Our DFT code, PBEsol+U single point, 4 runs (22 atoms, spin-polarised): from 17 s to 29 s (both of those: 24 k-points, light settings) on 4 vCPUs, summing to 91 s.", "Our DFT code, PBEsol+U single point (22 atoms, 168 k-points, spin-polarised): 26 s on 16 vCPUs (AMD EPYC).", "Our DFT code, PBEsol+U search for the lowest filling of the orbitals, 2 runs (22 atoms, 18 k-points, spin-polarised, light settings): 15 to 72 s each on 4 vCPUs.", "Our DFT code, PBEsol+U relaxation (22 atoms, 48 k-points, spin-polarised, 9 steps): 37 s on 16 vCPUs (AMD EPYC).", "Our DFT code, PBEsol+U single point with band energies, 3 runs (22 atoms, 168 k-points, spin-polarised): from 34 s (bands at 45 k-points) to 64 s (bands at 153 k-points) on 16 vCPUs (AMD EPYC), summing to 2.3 min.", "Our DFT code, PBEsol+U DFPT permittivity and Born charges with their ground state (22 atoms, 112 k-points, 128-point k-mesh for the field's response in a reduced basis, spin-polarised): 7.8 min on 16 vCPUs (AMD EPYC).", "phonopy, phonon spectrum and thermal properties from given force constants (11 atoms): 8 s on 4 vCPUs (AMD EPYC).", "phonopy, phonon spectrum and thermal properties from given force constants (11 atoms): 35 s on 1 vCPU (Intel Xeon).", "phonopy, phonon density of states from given force constants (11 atoms): 14 s on 1 vCPU (Intel Xeon).", "phonopy, phonon dispersion from given force constants (11 atoms): 1 s on 1 vCPU (Intel Xeon).", "Together these used 96 vCPU-hours."]}}